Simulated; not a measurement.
{"formula": "NiPd3Zn", "space_group": "C2/m", "property": "plasma frequency and Fermi velocity", "method": {"name": "r²SCAN", "program": "The DFT code and BoltzTraP2 26.3.1", "known_error": "In our tests on 28 metals, its plasma frequencies missed the measured ones by 13% in the median and were mostly too high, most of all in the magnets Fe and FeSn, at 1.7 and 2.6 times the measured."}, "notes": ["BoltzTraP2 interpolated the bands from 1224 irreducible k-points. The sums over the Fermi surface are at 300 K, without spin–orbit coupling. The plasma frequency is Drude's, unscreened. All electrons are taken to have one mean free path λ, which isn't calculated. Correlations that make electrons heavier are left out.", "These are the figures of the magnetic order that is given, and can change much with that order.", "The remaining notes are on the crystal's structure and ground state.", "r²SCAN can give a metal moments that are too large, or that the real one lacks, and can choose the wrong order."], "values": {"plasma_frequency_eV": 4.99, "rms_fermi_velocity_1e5_m_per_s": 5.0, "resistivity_times_mean_free_path_1e-16_ohm_m2": 11.8, "lowest_plasma_frequency_eV": 4.49, "highest_plasma_frequency_eV": 5.67, "resistivity_times_mean_free_path_along_best_axis_1e-16_ohm_m2": 8.55, "resistivity_times_mean_free_path_along_worst_axis_1e-16_ohm_m2": 16.4, "spin_polarisation_of_current_percent": 44}, "structure": {"cell": {"a": 14.571, "b": 2.809, "c": 6.933, "beta": 103.62}, "sites": [["Ni", "4i", 0.2135, 0, 0.359], ["Pd", "4i", 0.1984, 0, 0.8435], ["Pd", "4i", 0.4009, 0, 0.9159], ["Pd", "4i", 0.4019, 0, 0.4875], ["Zn", "4i", 0.0162, 0, 0.76]], "relaxed_in": "r²SCAN", "starting_structure": "a calculated one from the Alexandria database"}, "ground_state": {"method": "r²SCAN", "program": "dft", "energy_above_hull_meV_per_atom": 41, "magnetic_order": "ferromagnetic"}, "notes_on_the_results": {"notes": ["The plasma frequency is 5.67 eV along b, 4.73 along [10−1] and 4.49 at 23° from the normal to the ab plane, with a root mean square of 4.99.", "The resistivity times λ is 8.55 × 10⁻¹⁶ Ω m² along b, 13.2 at 5° from a and 16.4 at 5° from the normal to the ab plane, with a harmonic mean of 11.8.", "The mean plasma frequency is 4.23 eV for the majority spin and 2.64 eV for the minority spin, which add in squares. In these sums the two spins have 0.16 and 0.36 states per eV and atom, with root-mean-square velocities of 7.60 and 3.19 × 10⁵ m/s. With one relaxation time, the current's spin polarisation is 44%, in favour of the majority spin."]}, "run_times": {"this_property": ["r²SCAN single point with band energies, 7 runs (10 atoms, 648 k-points, spin-polarised): from 38 s to 64 s (both of those: bands at 408 k-points) on 16 vCPUs (AMD EPYC), summing to 5.8 min.", "BoltzTraP2, band interpolation and Boltzmann transport, 3 runs (10 atoms): from 16 s (20 bands, 176 irreducible k-points) to 35 s (21 bands, 1,224 irreducible k-points) on 4 vCPUs (AMD EPYC), summing to 75 s.", "Together these used 99 vCPU-minutes."]}}